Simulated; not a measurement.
{"material": "amorphous SiO₂/largely crystalline HfO₂ with an oxide layer of 50% Pm and 50% Zr, at 3.6×10¹⁴ cations/cm²", "family": "thinner and thicker dipole layers between amorphous silica and largely crystalline hafnia", "design": {"dopant": "Pm", "codopant": "Zr", "share": 50, "cations": 4}, "added_cations_1e14_per_cm2": {"Pm": 1.81, "Zr": 1.81}, "method": "Learned potentials made this structure. NEP89 quenched the two films, and PET-MAD relaxed them, and then, with every mass set to 25 u, melted the middle of the stack at 5000 K, held it at 3200 K for 4.5 ps, cooled it to 1400 K in 9 ps and then to 100 K, and relaxed it. r²SCAN in our DFT code at 500 eV (PAW, Γ point, dipole correction) then relaxed it for up to 12 steps, towards 0.12 eV/Å. Atoms tagged 0 stayed where the potentials put them, and those tagged 2 moved as one body. The undoped stacks' and crystalline oxides' values were calculated beforehand in our DFT code, with the same PAW files. A threshold shift is the vacuum step of a blank, which is the same stack with a layer of HfO₂, less this stack's. The learned potential is poor for open 4f shells, so it melted La in place of Pm, and only the DFT relaxation tells the two apart. There Pm is trivalent, with its 4f electrons held in the core, so their levels are left out of the gap. The blank's layer has as many cations as this one. What HSE06 adds to the blank is taken from a blank with eight. No cell was tested for whether bonds still join the silica to the hafnia.", "check_against_measurements": "At this dose the method failed its check. With La, Al and Y, mean shifts from the blank were 0.165 V off, where predicting no shift gives 0.166, though the three came out in the measured order. From the stack with no layer, which wasn't the check's zero, they were 0.05 V off. The measured values were interpolated or scaled from other doses, and the other elements and quantities are unchecked at this one. No measured shift was compared for Pm. No measured shift was compared for Zr.", "limits": "There is no silicon channel, gate metal or fixed charge, and the layer was put at the interface by hand. The potentials have no explicit long-range electrostatics. PET-MAD's energies favour large dipoles more than r²SCAN's do, so it probably exaggerates differences between layers. The slab's free faces can set its gap. The melt's height is fixed by an assumed volume for each oxide, which the added thickness mostly repeats.", "note": "This is one small glass. Its step scatters from glass to glass by 0.6 to 1.2 V, depending on the layer, so only the mean of many is a prediction. A state's shares are as our DFT code divides it among the atoms, and another division would give other shares.", "caution": "Some of these results are doubtful; see the notes after them.", "zero_of_the_shifts": "The blank only adds HfO₂ to HfO₂, which should shift nothing, yet its vacuum step lies 0.21 ± 0.05 V from that of the stack with no layer, for an unknown cause. So the zero of these shifts is unsure by about that much, and those from the blank were mostly more negative than the measured ones.", "threshold_shift_of_all_cells_V": {"mean": -0.258, "standard_error": 0.069, "cells": 127, "mean_from_the_stack_with_no_layer": -0.045}, "r2SCAN": {"vacuum_step_hafnia_less_silica_eV": -1.483, "slab_gap_eV": 4.283, "highest_filled_state_shares": {"Si": 0.02, "O": 0.94, "Hf": 0.01, "Zr": 0.01, "Pm": 0.02}, "lowest_empty_state_shares": {"Si": 0.0, "O": 0.4, "Hf": 0.56, "Zr": 0.04, "Pm": 0.0}, "threshold_shift_V": 0.795, "largest_force_left_eV_per_angstrom": 0.578, "dopants": {"Pm": {"effective_coordination_number": 5.68, "oxygen_bond_angstrom": 2.374, "share_of_its_oxygens_on_Si": 0.42, "share_of_its_oxygens_on_Hf": 0.67}, "Zr": {"effective_coordination_number": 4.86, "oxygen_bond_angstrom": 2.044, "share_of_its_oxygens_on_Si": 0.22, "share_of_its_oxygens_on_Hf": 0.78}}, "Si_O_Si_bridges": 44, "oxygens_on_one_Si": 8, "O_O_bonds": 0}, "structure_from_the_learned_potentials": {"cell_angstrom": [10.5, 10.5, 28.0], "elements": "Si O O O O O O O O O Si O Si O O Si Si Si O O O O Si O O O O O Si O O Si O O O Si Si O O O O O O O O Si O Si O O Si Si Si O Si Si Si Si O O Si O O Si O O O Si O O Si O O O Hf Hf Hf O O Hf Hf O O O O Hf O O O Hf O O Hf O O O Hf O O Hf Hf Hf O Hf O O O O Hf O Hf O O O Hf Hf O O O O Hf O Hf O Hf O O O O Hf O O O O O O O Hf O O O O Hf Hf Zr Pm Zr O O O O O O Pm O", "tags": "10111111100010110000100100100100111111000100100010111111100011001100011121121111111122221112121212122121122122222111212221212212122211211121122211111111111", "positions_angstrom": [[6.205, 3.587, 11.45], [1.604, 3.578, 8.716], [7.988, 10.179, 10.317], [4.558, 0.971, 10.703], [9.182, 6.251, 12.335], [5.381, 9.056, 10.773], [6.76, 10.373, 12.581], [5.68, 4.416, 10.157], [4.747, 8.633, 13.343], [5.848, 6.997, 9.079], [1.526, 3.075, 7.183], [8.261, 9.441, 5.452], [7.603, 0.758, 11.526], [1.726, 1.472, 7.118], [7.183, 4.73, 12.052], [8.313, 7.148, 13.414], [8.939, 3.014, 6.098], [4.393, 4.19, 7.125], [9.164, 0.213, 7.575], [5.529, 4.785, 6.067], [5.037, 3.029, 12.432], [5.599, 0.946, 6.281], [9.341, 0.075, 5.957], [9.255, 8.345, 13.882], [7.541, 5.536, 7.636], [2.897, 3.779, 6.52], [9.15, 4.887, 16.62], [0.413, 10.182, 5.696], [8.28, 0.438, 8.896], [0.292, 9.482, 10.434], [4.138, 5.215, 8.358], [7.196, 8.347, 6.084], [0.675, 2.527, 10.992], [7.032, 7.729, 12.555], [9.152, 1.754, 9.415], [9.584, 2.445, 10.795], [1.499, 9.006, 9.513], [8.214, 3.356, 14.839], [1.435, 9.415, 7.936], [3.192, 10.084, 6.047], [8.231, 4.339, 5.395], [9.189, 4.025, 10.722], [5.116, 2.912, 7.821], [6.744, 0.899, 8.61], [8.212, 6.405, 9.926], [7.1, 5.345, 6.077], [7.702, 2.66, 7.122], [7.386, 6.855, 8.58], [2.856, 9.612, 10.194], [7.171, 6.848, 5.396], [1.711, 3.593, 10.334], [4.926, 5.756, 9.633], [3.909, 1.978, 11.812], [6.962, 2.191, 11.058], [4.378, 10.048, 9.933], [8.443, 5.378, 11.197], [5.949, 8.925, 12.314], [1.708, 10.411, 6.679], [7.702, 8.119, 7.614], [9.097, 1.572, 5.306], [7.915, 4.763, 15.498], [4.271, 6.099, 15.181], [4.488, 10.1, 8.276], [6.295, 1.896, 7.419], [1.686, 7.375, 9.593], [9.078, 1.367, 11.992], [5.653, 8.899, 6.102], [4.717, 10.113, 6.667], [10.487, 3.394, 6.609], [3.093, 3.014, 10.877], [2.274, 6.566, 10.866], [3.889, 6.302, 10.735], [4.709, 6.096, 22.693], [1.734, 6.102, 14.489], [5.098, 2.482, 17.415], [6.148, 9.599, 21.167], [2.319, 0.804, 14.827], [3.679, 6.129, 18.558], [4.049, 4.194, 16.976], [7.913, 0.883, 18.482], [2.601, 7.901, 18.557], [3.889, 0.866, 16.738], [8.836, 2.692, 18.275], [6.405, 6.068, 18.926], [2.268, 6.098, 22.642], [0.898, 2.598, 21.162], [9.96, 9.598, 22.693], [5.033, 0.849, 20.876], [3.685, 9.705, 18.816], [5.154, 9.64, 17.441], [1.192, 7.859, 17.131], [10.282, 7.848, 20.879], [5.09, 6.292, 17.076], [5.034, 7.847, 20.88], [0.463, 0.867, 14.265], [10.284, 4.349, 20.877], [10.345, 9.531, 17.407], [2.268, 2.599, 22.635], [6.671, 4.662, 16.663], [8.814, 4.347, 22.27], [6.151, 2.598, 21.172], [7.831, 4.418, 18.549], [9.96, 6.098, 22.693], [7.772, 7.84, 18.575], [3.731, 2.481, 18.816], [5.033, 4.347, 20.879], [2.309, 0.846, 20.68], [9.197, 7.834, 17.072], [0.899, 6.099, 21.167], [2.268, 9.602, 22.64], [3.561, 4.346, 22.268], [7.518, 2.601, 22.649], [7.561, 4.344, 20.686], [6.381, 2.768, 18.949], [2.533, 4.279, 18.615], [10.455, 6.24, 17.466], [7.561, 0.854, 20.686], [1.394, 4.734, 16.954], [7.56, 7.848, 20.685], [4.708, 9.597, 22.691], [3.562, 0.846, 22.265], [9.086, 0.496, 16.819], [6.148, 6.097, 21.169], [8.992, 6.071, 18.901], [3.562, 7.846, 22.269], [7.518, 9.602, 22.64], [6.405, 9.571, 19.032], [2.311, 4.35, 20.681], [1.141, 9.64, 19.034], [8.813, 7.848, 22.269], [9.962, 2.597, 22.69], [10.282, 0.848, 20.875], [6.382, 0.854, 17.128], [1.2, 6.078, 19.083], [4.709, 2.596, 22.694], [1.254, 2.619, 18.969], [1.288, 0.52, 16.836], [2.398, 0.877, 18.512], [7.518, 6.099, 22.642], [2.167, 9.268, 14.463], [6.388, 7.935, 17.059], [2.311, 7.848, 20.685], [0.898, 9.598, 21.165], [8.814, 0.848, 22.27], [3.106, 7.616, 14.014], [10.068, 2.406, 15.931], [2.675, 4.692, 15.344], [2.121, 7.462, 12.218], [1.542, 5.109, 10.896], [3.202, 1.212, 13.037], [7.804, 6.128, 14.628], [3.913, 8.068, 16.909], [2.1, 2.816, 15.128], [0.251, 9.56, 12.71], [8.94, 9.598, 18.898]]}, "structure_after_r2SCAN": {"cell_angstrom": [10.5, 10.5, 28.0], "elements": "Si O O O O O O O O O Si O Si O O Si Si Si O O O O Si O O O O O Si O O Si O O O Si Si O O O O O O O O Si O Si O O Si Si Si O Si Si Si Si O O Si O O Si O O O Si O O Si O O O Hf Hf Hf O O Hf Hf O O O O Hf O O O Hf O O Hf O O O Hf O O Hf Hf Hf O Hf O O O O Hf O Hf O O O Hf Hf O O O O Hf O Hf O Hf O O O O Hf O O O O O O O Hf O O O O Hf Hf Zr Pm Zr O O O O O O Pm O", "tags": "10111111100010110000100100100100111111000100100010111111100011001100011121121111111122221112121212122121122122222111212221212212122211211121122211111111111", "positions_angstrom": [[6.315, 3.698, 11.387], [1.604, 3.578, 8.716], [7.987, 10.222, 10.334], [4.655, 1.191, 10.484], [9.22, 6.435, 12.246], [5.288, 9.208, 10.755], [6.717, 10.576, 12.548], [5.793, 4.45, 10.062], [4.761, 8.968, 13.369], [5.848, 6.997, 9.079], [1.526, 3.075, 7.183], [8.261, 9.441, 5.452], [7.637, 0.858, 11.492], [1.726, 1.472, 7.118], [7.239, 4.871, 11.997], [8.308, 7.454, 13.166], [8.939, 3.014, 6.098], [4.393, 4.19, 7.125], [9.164, 0.213, 7.575], [5.529, 4.785, 6.067], [5.13, 3.157, 12.344], [5.599, 0.946, 6.281], [9.341, 0.075, 5.957], [9.208, 8.696, 13.572], [7.541, 5.536, 7.636], [2.897, 3.779, 6.52], [9.309, 5.319, 16.108], [0.413, 10.182, 5.696], [8.28, 0.438, 8.896], [0.275, 9.6, 10.403], [4.138, 5.215, 8.358], [7.196, 8.347, 6.084], [0.722, 2.585, 10.974], [6.982, 7.935, 12.34], [9.172, 1.777, 9.397], [9.629, 2.504, 10.751], [1.517, 9.13, 9.539], [8.419, 3.692, 14.375], [1.435, 9.415, 7.936], [3.192, 10.084, 6.047], [8.231, 4.339, 5.395], [9.255, 4.094, 10.714], [5.116, 2.912, 7.821], [6.744, 0.899, 8.61], [8.283, 6.462, 9.874], [7.1, 5.345, 6.077], [7.702, 2.66, 7.122], [7.386, 6.855, 8.58], [2.801, 9.894, 10.203], [7.171, 6.848, 5.396], [1.722, 3.689, 10.315], [4.946, 5.754, 9.614], [4.023, 2.157, 11.626], [7.085, 2.315, 11.013], [4.345, 10.213, 9.892], [8.522, 5.47, 11.154], [5.908, 9.145, 12.258], [1.708, 10.411, 6.679], [7.702, 8.119, 7.614], [9.097, 1.572, 5.306], [8.045, 5.055, 15.065], [4.328, 6.408, 14.691], [4.488, 10.1, 8.276], [6.295, 1.896, 7.419], [1.816, 7.53, 9.706], [9.14, 1.401, 11.948], [5.653, 8.899, 6.102], [4.717, 10.113, 6.667], [10.487, 3.394, 6.609], [3.162, 3.226, 10.8], [2.357, 6.614, 10.917], [3.939, 6.256, 10.752], [5.019, 6.56, 22.158], [1.565, 6.614, 14.86], [5.401, 2.976, 16.886], [6.458, 10.064, 20.632], [2.385, 1.236, 14.509], [3.975, 6.594, 17.942], [4.136, 4.559, 16.425], [8.135, 1.339, 17.953], [2.872, 8.363, 18.039], [4.076, 1.354, 16.209], [9.129, 3.13, 17.781], [6.708, 6.502, 18.35], [2.577, 6.562, 22.107], [1.208, 3.063, 20.626], [10.27, 10.062, 22.158], [5.343, 1.313, 20.34], [3.996, 10.124, 18.24], [5.432, 10.092, 16.846], [1.451, 8.452, 16.688], [10.592, 8.313, 20.344], [5.338, 6.719, 16.489], [5.344, 8.311, 20.345], [0.501, 1.338, 13.987], [10.593, 4.813, 20.342], [10.577, 10.034, 16.954], [2.577, 3.063, 22.1], [6.794, 4.851, 16.211], [9.124, 4.811, 21.735], [6.461, 3.062, 20.636], [8.154, 4.881, 18.045], [10.27, 6.562, 22.158], [8.074, 8.26, 18.015], [4.05, 2.948, 18.32], [5.343, 4.811, 20.344], [2.619, 1.31, 20.144], [9.476, 8.317, 16.523], [1.209, 6.563, 20.632], [2.578, 10.066, 22.105], [3.871, 4.81, 21.732], [7.828, 3.065, 22.114], [7.871, 4.808, 20.151], [6.678, 3.176, 18.442], [2.764, 4.68, 18.1], [10.819, 6.699, 16.748], [7.871, 1.318, 20.151], [1.475, 4.844, 16.56], [7.87, 8.312, 20.15], [5.018, 10.061, 22.156], [3.871, 1.31, 21.73], [9.281, 0.953, 16.327], [6.458, 6.561, 20.634], [9.315, 6.532, 18.307], [3.872, 8.311, 21.733], [7.828, 10.066, 22.105], [6.685, 10.038, 18.455], [2.621, 4.814, 20.146], [1.451, 10.125, 18.543], [9.123, 8.312, 21.734], [10.272, 3.061, 22.155], [10.592, 1.312, 20.34], [6.589, 1.317, 16.578], [1.505, 6.552, 18.471], [5.019, 3.06, 22.158], [1.558, 3.038, 18.535], [1.453, 1.116, 16.465], [2.717, 1.345, 18.028], [7.828, 6.563, 22.107], [2.016, 9.72, 14.192], [6.6, 8.362, 16.526], [2.621, 8.312, 20.15], [1.208, 10.062, 20.63], [9.124, 1.312, 21.734], [3.088, 8.079, 14.06], [10.265, 2.891, 15.55], [2.761, 5.038, 14.919], [2.281, 7.391, 12.342], [1.519, 5.206, 10.869], [3.325, 1.302, 12.766], [7.715, 6.482, 14.376], [4.109, 8.519, 16.236], [2.132, 3.269, 14.464], [0.152, 10.058, 12.601], [9.21, 10.05, 18.417]]}, "notes_on_the_results": {"known_limit": "Where our DFT code holds a lanthanide's 4f shell in the core, it uses pslibrary's PAW files with an added f projector. That projector was set by agreement with VASP, so a repeat in VASP isn't wholly independent. "}, "run_times": ["melt and quench of 2 cells with the learned potential PET-MAD, 64 runs (155 atoms): 2,363 to 4,359 s each on 4 vCPUs (AMD EPYC, Intel Xeon).", "r²SCAN relaxation in our DFT code, 127 runs (155 atoms): 109 to 729 s each on 16 vCPUs (AMD EPYC, Intel Xeon).", "HSE06 single point in our DFT code, 4 runs (155 atoms): 402 to 594 s each on 16 vCPUs (AMD EPYC)."]}